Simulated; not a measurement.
{"film": "amorphous InGaZnO₄", "defect": "one added H", "method": "Plane-wave PAW DFT in VASP 6.6.1, with the potentials In_d, Ga_d_GW, Zn, O and H, at 450 eV, in a periodic amorphous cell of about 72 metal atoms, made self-consistent at the one k-point (¼, ¼, ¼). Each run begins with a rough one in PBEsol, which in a charged cell gives a BRMIX warning, as it starts from neutral atoms. Every run is a single point at a structure that r²SCAN relaxed in our DFT code, in a cell that a learned potential had quenched. A defect's structure is a minimum from a search about one site. It needn't be the lowest there, nor its charge the stable one. The cell has one defect for about 100 O, and a uniform background cancels any charge. Its O are matched to the perfect film's by the least movement, which also names any vacant site, and a distance from the defect is from the nearest of that site and its H. r²SCAN and LAK are meta-GGAs, and HSE06 is a screened hybrid. A hyperfine coupling, as ESR or ENDOR sees it, is between the cell's one unpaired electron and a nucleus, with the atoms at rest, scalar relativity and no spin–orbit coupling. It has an isotropic (Fermi contact) part and a dipolar one, and its principal values include both. The core's polarisation is included for O, and left out for the metals. The nuclear g-factors are 5.586 for ¹H, −0.758 for ¹⁷O, 1.231 for ¹¹⁵In, 1.344 for ⁶⁹Ga and 0.350 for ⁶⁷Zn, from PySCF's table. An atom's spin is that within its own sphere, so the atoms' spins add up to less than one, and H's small sphere holds only about 37% of a neutral H atom's. The spread is the share of the atoms over which the spin lies, by the participation ratio of their spins' sizes. The pattern's standard deviation is that in field of all the ESR lines together, resolved splittings included, from the couplings of all the cell's In, Ga and H, taken as those isotopes, over all directions, at a g of 2 and in a much greater field. It isn't one line's width, and where one nucleus gives most of it, ESR may see separate lines. In, Ga and Zn count as bonded to O within 2.65, 2.35 and 2.5 Å, and to H within 2.45, 2.2 and 2.25, and H to O within 1.3.", "film's_making": "The film is modelled by 8 cubic, periodic and stoichiometric cells of 168 atoms, with no surface and no hydrogen of their own. A learned potential cooled each from a melt, at 10 K/ps from 1,900 to 700 K, at no pressure. r²SCAN relaxed the cells to zero pressure, though a cube keeps a shear stress of about 1 GPa, and aged them: it put a vacancy (neutral, and +2) or a proton at each O, or a hydride beside each metal atom, relaxed, undid that and relaxed again, and kept any form that was over 0.04 eV lower with no O–O or metal–metal bond. A wider search can still find lower ones. A sputtered or ALD film isn't made so, and its structure may differ.", "known_errors": "Such a form is almost never the stable one, and many sites have none. Of about 2,100, 99% lay over the mean of the two neighbouring charges in HSE06, and a neutral H atom by 1.7 to 3.2 eV. In eight small radicals in r²SCAN, each element's largest principal values were on average within 3% of those of PySCF with all electrons. In another, whose spin lies in a p orbital of O, r²SCAN's isotropic part there was 50% too large, and HSE06's 4%. At a Zn with spin in its d shell, the core's term that is left out can exceed the isotropic coupling. In six defects' cells in r²SCAN, four k-points moved the largest isotropic coupling by at most 3%, though in three the gap closed, so a larger cell, which wasn't tried, might not hold the electron so. LAK's and HSE06's values are at r²SCAN's structure, and would differ at their own. No second code has repeated a film.", "lab_check": "Against the largest principal values at ten nuclei, of interstitial Zn in ZnSe, H in CaF₂, muonium in MgO and the radicals ZnH, GaO and InO, HSE06's median miss was 5%, with eight within 30%, which passes our bars of 15% and three quarters. r²SCAN's was 5%, and LAK's 6%. But the only Ga and In among them, in GaO and InO, were 46 and 68% too small in HSE06, 30 and 44% in r²SCAN, and 10 and 12% in LAK. We found no measured coupling of a vacancy, or in a film.", "series": "Hyperfine couplings: added H atoms in amorphous InGaZnO₄", "cell": {"name": "cell 5, site 74", "atoms_with_no_defect": "In24 Ga24 Zn24 O96", "side_Å": 12.84, "film's_density_g/cm³": 5.84}, "charge": "0", "hydrogen_is": "H on metal", "electrons": "one fewer than O²⁻, OH⁻, H⁻ and H₂ need, as with a neutral H atom or a hole on O", "energy_over_the_mean_of_the_two_neighbouring_charges'_forms_(at_−1,_the_one_that_was_searched_as_H⁻_on_metal)_in_HSE06_in_dft,_which_is_positive_if_this_form_is_never_the_stable_one_eV": 2.1, "spin's_spread": {"r²SCAN": 0.032, "LAK": 0.032, "HSE06": 0.029}, "atom_with_the_most_spin_in_its_sphere": {"r²SCAN": "O 107", "LAK": "O 107", "HSE06": "O 107"}, "nuclei,_which_are_any_H_and_the_atoms_with_the_most_spin_or_contact_density": [{"nucleus": "¹H of atom 168", "neighbours_(and_how_many_O_each_metal_has)": "Zn at 1.69 Å (4 O), Ga at 2.18 Å (4 O); nearest O at 2.23 and 2.27 Å", "spin_in_s,_p_and_d": {"r²SCAN": "0.211 0.001 0.000", "LAK": "0.212 0.001 0.000", "HSE06": "0.229 0.001 0.000"}, "isotropic_coupling_MHz": {"HSE06": 870}, "principal_values_MHz": {"HSE06": [867, 871, 872]}}, {"nucleus": "¹⁷O of atom 107", "neighbours_(and_how_many_O_each_metal_has)": "Ga at 1.89 Å (4 O), Zn at 1.98 Å (4 O), Zn at 2.15 Å (5 O); H at 2.23 Å", "from_the_defect_Å": 2.23, "in_the_perfect_film": "Ga at 1.87 Å (4 O), Zn at 1.94 Å (5 O), Zn at 2.07 Å (4 O)", "moved_from_there_Å": 0.11, "spin_in_s,_p_and_d": {"r²SCAN": "0.007 0.228 0.000", "LAK": "0.008 0.245 0.000", "HSE06": "0.007 0.239 0.000"}, "isotropic_coupling_MHz": {"HSE06": -42}, "principal_values_MHz": {"HSE06": [3, 3, -133]}}, {"nucleus": "⁶⁷Zn of atom 49", "neighbours": "O at 1.95, 1.98, 2.07 and 2.11 Å; H at 1.69 Å; nearest metal Zn at 2.72 Å", "from_the_defect_Å": 1.69, "in_the_perfect_film": "O at 1.94, 1.96, 2.14, 2.16 and 2.33 Å; nearest metal Zn at 2.78 Å", "moved_from_there_Å": 0.26, "spin_in_s,_p_and_d": {"r²SCAN": "-0.013 0.016 0.076", "LAK": "-0.014 0.013 0.080", "HSE06": "-0.013 0.018 0.066"}, "isotropic_coupling_MHz": {"HSE06": -64.1}, "principal_values_MHz": {"HSE06": [-47.2, -62.7, -82.2]}}, {"nucleus": "¹⁷O of atom 141", "neighbours_(and_how_many_O_each_metal_has)": "Ga at 1.85 Å (4 O), Zn at 1.97 Å (4 O), Ga at 2.09 Å (5 O), Zn at 2.11 Å (6 O)", "from_the_defect_Å": 2.4, "in_the_perfect_film": "Ga at 1.82 Å (4 O), Zn at 1.96 Å (4 O), Zn at 2.10 Å (6 O), Zn at 2.16 Å (5 O)", "moved_from_there_Å": 1.07, "spin_in_s,_p_and_d": {"r²SCAN": "0.003 0.055 0.000", "LAK": "0.003 0.056 0.000", "HSE06": "0.003 0.054 0.000"}, "isotropic_coupling_MHz": {"HSE06": -24.6}, "principal_values_MHz": {"HSE06": [-13.7, -13.9, -46.3]}}, {"nucleus": "⁶⁹Ga of atom 45", "neighbours": "O at 1.82, 1.85, 1.89 and 1.95 Å; nearest metal Ga at 3.03 Å", "from_the_defect_Å": 2.82, "in_the_perfect_film": "O at 1.83, 1.85, 1.87 and 1.94 Å; nearest metal Ga at 3.00 Å", "moved_from_there_Å": 0.05, "spin_in_s,_p_and_d": {"r²SCAN": "-0.003 -0.003 0.002", "LAK": "-0.004 -0.004 0.002", "HSE06": "-0.003 -0.003 0.001"}, "isotropic_coupling_MHz": {"HSE06": -44.9}, "principal_values_MHz": {"HSE06": [-43.0, -45.6, -46.1]}}, {"nucleus": "⁶⁷Zn of atom 59", "neighbours": "O at 1.90, 2.02, 2.03, 2.15 and 2.35 Å; nearest metal Zn at 2.72 Å", "from_the_defect_Å": 3.85, "in_the_perfect_film": "O at 1.92, 1.99, 2.03 and 2.07 Å; nearest metal Zn at 2.78 Å", "moved_from_there_Å": 0.17, "spin_in_s,_p_and_d": {"r²SCAN": "-0.001 -0.001 0.004", "LAK": "-0.002 -0.001 0.005", "HSE06": "-0.001 -0.001 0.003"}, "isotropic_coupling_MHz": {"HSE06": -5.6}, "principal_values_MHz": {"HSE06": [-5.0, -5.5, -6.2]}}, {"nucleus": "⁶⁹Ga of atom 29", "neighbours": "O at 1.84, 1.85, 1.88 and 1.88 Å; H at 2.18 Å; nearest metal Zn at 2.85 Å", "from_the_defect_Å": 2.18, "in_the_perfect_film": "O at 1.81, 1.82, 1.85 and 1.87 Å; nearest metal Zn at 2.86 Å", "moved_from_there_Å": 0.11, "spin_in_s,_p_and_d": {"r²SCAN": "-0.004 -0.002 0.007", "LAK": "-0.004 -0.003 0.007", "HSE06": "-0.004 -0.002 0.007"}, "isotropic_coupling_MHz": {"HSE06": -79.3}, "principal_values_MHz": {"HSE06": [-73.7, -81.0, -83.3]}}], "ESR_pattern's_standard_deviation_mT": {"whole": {"r²SCAN": 15.2, "LAK": 15.2, "HSE06": 16.0}, "without_the_nucleus_that_adds_most": {"r²SCAN": 3.9, "LAK": 4.4, "HSE06": 4.0}}, "run_times": ["r²SCAN single point with spin, and hyperfine couplings, in VASP (169 atoms): 1,584 s on 16 vCPUs (Intel Xeon).", "LAK single point with spin, and hyperfine couplings, in VASP (169 atoms): 2,297 s on 16 vCPUs (Intel Xeon).", "HSE06 single point with spin, and hyperfine couplings, in VASP (169 atoms): 2,803 s on 32 vCPUs (Intel Xeon)."]}